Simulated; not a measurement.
{"formula": "Sr3Ca2Rh2", "space_group": "C2/m", "property": "Bader charges", "method": {"name": "r²SCAN, with Bader's analysis of the density", "program": "our DFT code", "known_error": "In our tests on over 100 crystals, our DFT code's and VASP's mean charges of an element differed by 0.01 e in the median, and by about 0.3 e at most, in perchlorates, where our DFT code's match a calculation with all the electrons."}, "notes": ["Sites are numbered by element in the order of the structure's list, and are given only where an element's atoms differ by 0.05 e or more.", "A Bader charge is not an oxidation state: in a salt it's usually smaller, and in an alloy it also counts how the atoms share the space.", "Our own script averages the atoms' charges, and gives any maximum of the density on a bond between two like atoms of a non-metal or metalloid to those atoms.", "Electrons between the atoms, as in an electride, count as an atom's unless the density has a maximum there."], "structure": {"cell": {"a": 13.309, "b": 4.135, "c": 8.768, "beta": 110.53}, "sites": [["Sr", "2a", 0, 0, 0], ["Sr", "4i", 0.1278, 0, 0.4315], ["Ca", "4i", 0.3151, 0, 0.1685], ["Rh", "4i", 0.3184, 0, 0.7919]], "relaxed_in": "r²SCAN", "starting_structure": "a calculated one from the Alexandria database"}, "values": {"mean_charges_e": {"Sr": 1.05, "Ca": 1.04, "Rh": -2.61}, "charges_of_unlike_sites_e": {"Sr1": 1.13, "Sr2": 1.01}, "mean_basin_volumes_Å3": {"Sr": 26.5, "Ca": 21.9, "Rh": 51.3}}, "ground_state": {"method": "r²SCAN", "program": "our DFT code", "energy_above_hull_meV_per_atom": 52, "magnetic_order": "none"}, "run_times": {"this_property": ["Our DFT code, r²SCAN single point with Bader charges (7 atoms, 441 k-points): 12 s on 16 vCPUs (AMD EPYC)."]}}